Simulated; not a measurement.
{"formula": "La3MnAl3Si2", "space_group": "P-62m", "property": "plasma frequency and Fermi velocity", "method": {"name": "r²SCAN", "program": "The DFT code and BoltzTraP2 26.3.1", "known_error": "In our tests on 28 metals, its plasma frequencies missed the measured ones by 13% in the median and were mostly too high, most of all in the magnets Fe and FeSn, at 1.7 and 2.6 times the measured."}, "notes": ["BoltzTraP2 interpolated the bands from 60 irreducible k-points. The sums over the Fermi surface are at 300 K, without spin–orbit coupling. The plasma frequency is Drude's, unscreened. All electrons are taken to have one mean free path λ, which isn't calculated. Correlations that make electrons heavier are left out.", "These are the figures of the magnetic order that is given, and can change much with that order.", "The remaining notes are on the crystal's structure and ground state.", "r²SCAN can give a metal moments that are too large, or that the real one lacks, and can choose the wrong order."], "structure": {"cell": {"a": 7.221, "c": 4.452}, "sites": [["La", "3f", 0.4107, 0, 0], ["Mn", "1a", 0, 0, 0], ["Al", "3g", 0.767, 0, 0.5], ["Si", "2d", "1/3", "2/3", 0.5]], "relaxed_in": "r²SCAN", "starting_structure": "a calculated one from the Alexandria database"}, "values": {"plasma_frequency_eV": 1.84, "rms_fermi_velocity_1e5_m_per_s": 2.74, "resistivity_times_mean_free_path_1e-16_ohm_m2": 42.5}, "ground_state": {"method": "r²SCAN", "program": "dft", "energy_above_hull_meV_per_atom": 47, "magnetic_order": "antiferromagnetic"}, "notes_on_the_results": {"notes": ["On their own k-mesh, these sums have 0.39 states per eV and atom at the Fermi level.", "The resistivity times λ is 43.1 × 10⁻¹⁶ Ω m² in the ab plane and 41.4 along c, with a harmonic mean of 42.5."]}, "run_times": {"this_property": ["r²SCAN single point with band energies, 3 runs (18 atoms, 294 k-points, spin-polarised): from 30 s (bands at 32 k-points) to 2.2 min (bands at 320 k-points) on 16 vCPUs (AMD EPYC), summing to 3.5 min.", "BoltzTraP2, band interpolation and Boltzmann transport, 2 runs (18 atoms): 3 s (14 bands, 32 irreducible k-points) and 4 s (16 bands, 60 irreducible k-points) on 4 vCPUs (AMD EPYC).", "Together these used 56 vCPU-minutes."]}}